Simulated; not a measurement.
{"formula": "MgZr2Au3", "space_group": "P4/mmm", "property": "electric field gradients and quadrupole couplings", "method": {"name": "r²SCAN", "program": "dft", "known_error": "These runs use the DFT code's usual PAW data, as the ground state did."}, "notes": ["The gradients are for atoms at rest. Vzz is the tensor's principal value of largest size. A coupling is the size of eQVzz/h, for the isotope's tabulated quadrupole moment Q (Stone, IAEA, INDC(NDS)-0833, 2021). A site's number counts its element's sites in the structure's order.", "Spin–orbit coupling is left out, which can move the gradients at and beside Au. In our tests it moved some heavy elements' by next to nothing, and Bi's in Bi₂Se₃ by over half.", "The gradients are those of the magnetic state, whose order, uneven filling of the orbitals or slight distortion can give a site a gradient or an asymmetry that the structure's symmetry forbids. Where it makes a site's atoms differ, the largest is given. An NQR line leaves out the hyperfine field of that order, which would split it."], "caution": "Some of these results are doubtful; see the notes after them.", "values": {"sites": {"Mg": {"Vzz_1e21_V_per_m2": 0.34, "asymmetry": 0.0, "isotope": "25Mg", "quadrupole_coupling_size_MHz": 1.62, "highest_NQR_line_MHz": 0.487}, "Zr": {"Vzz_1e21_V_per_m2": 1.91, "asymmetry": 0.0, "isotope": "91Zr", "quadrupole_coupling_size_MHz": 8.14, "highest_NQR_line_MHz": 2.44}, "Au1": {"Vzz_1e21_V_per_m2": -23.7, "asymmetry": 0.0, "Vzz_axis": "along c", "isotope": "197Au", "quadrupole_coupling_size_MHz": 314, "highest_NQR_line_MHz": 157}, "Au2": {"Vzz_1e21_V_per_m2": -5.79, "asymmetry": 0.0, "Vzz_axis": "along c", "isotope": "197Au", "quadrupole_coupling_size_MHz": 76.6, "highest_NQR_line_MHz": 38.3}}}, "structure": {"cell": {"a": 3.175, "c": 11.313}, "sites": [["Mg", "1a", 0, 0, 0], ["Zr", "2g", 0, 0, 0.3251], ["Au", "1d", 0.5, 0.5, 0.5], ["Au", "2h", 0.5, 0.5, 0.1539]], "relaxed_in": "r²SCAN", "starting_structure": "a calculated one from the Alexandria database"}, "ground_state": {"method": "r²SCAN", "program": "dft", "energy_above_hull_meV_per_atom": 59, "magnetic_order": "antiferromagnetic"}, "notes_on_the_results": {"notes": ["At Au2, a coarser mesh of k-points changes the gradient by 6%.", "By Löwdin's projections in the DFT code, Au1's d orbitals hold 9.55 electrons, and dxy + dx²−y² − (dxz + dyz)/2 − dz² is +0.05, with z along the axis of Vzz; Au2's d orbitals hold 9.69 electrons, and dxy + dx²−y² − (dxz + dyz)/2 − dz² is +0.02, with z along the axis of Vzz. These counts move charge from anions to cations, so they compare only between sites with like neighbours, and to about 0.03 electron. A positive imbalance makes Vzz more positive, but uneven p orbitals, which aren't counted, often outweigh it.", "The gradient at Au1 and Au2 is less sure than the known error says. Those of linear gold(I) were 11 to 38% too small, and those of square-planar gold(III) up to 1.9 mm/s off, most of all where the measured one is near zero.", "At Mg and Zr, a coarser mesh of k-points may change the gradient by up to a quarter, or by 0.04 × 10²¹ V/m² where it is small.", "The remaining notes are on the crystal's structure and ground state.", "DFT often gives a metal weak moments that the real one lacks, so this one's may not be real."]}, "run_times": {"this_property": ["r²SCAN single point with electric field gradients, 3 runs (12 atoms, 784 k-points, spin-polarised): 3.1 to 7.3 min each on 4 vCPUs (Intel Xeon), summing to 17 min.", "r²SCAN search for the lowest filling of the orbitals with electric field gradients (12 atoms, 784 k-points, spin-polarised): 13 min on 4 vCPUs (Intel Xeon).", "r²SCAN single point with electric field gradients on a coarser k-mesh as a check (12 atoms, 484 k-points, spin-polarised): 2.9 min on 4 vCPUs (Intel Xeon).", "r²SCAN single point (12 atoms, 484 k-points, spin-polarised): 32 s on 16 vCPUs (AMD EPYC).", "Together these used 2.3 vCPU-hours."]}}